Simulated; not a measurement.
{"formula": "BiAl(PO4)2", "space_group": "C2/m", "property": "lattice thermal conductivity", "of": {"temperature_K": 300}, "method": {"name": "harmonic phonons by finite displacements in r²SCAN", "program": "Our DFT code for the forces and phonopy 4.13 for the interpolation, with our own scripts for the force constants and sums", "known_error": "In our tests of r²SCAN, 11 of 136 crystals with a measured structure had an imaginary mode, and in 7 crystals whose lowest mode was at 20i to 73i cm⁻¹, VASP's lay within 9 cm⁻¹ of it."}, "notes": ["Wavevectors q are in the reciprocal axes of the conventional cell.", "The vibrations are calculated without spin–orbit coupling, which can shift them with such heavy atoms.", "The remaining notes are on the crystal's structure and ground state.", "With spin–orbit coupling a gap in r²SCAN is usually too narrow, so it needn't be nearer the real one than the gap without."], "caution": "Some of these results are doubtful; see the notes after them.", "structure": {"cell": {"a": 7.886, "b": 5.163, "c": 6.901, "beta": 92.34}, "sites": [["Bi", "2a", 0, 0, 0], ["Al", "2c", 0, 0, 0.5], ["P", "4i", 0.3592, 0, 0.7198], ["O", "4i", 0.2253, 0, 0.5594], ["O", "4i", 0.2951, 0, 0.9269], ["O", "8j", 0.0282, 0.2534, 0.2973]], "relaxed_in": "r²SCAN", "starting_structure": "a calculated one from the Alexandria database"}, "values": {"conductivity_W_per_m_K": null}, "ground_state": {"method": "r²SCAN", "program": "our DFT code", "energy_above_hull_meV_per_atom": 24, "magnetic_order": "none"}, "notes_on_the_results": {"notes": ["No conductivity was calculated, since the Boltzmann equation needs every phonon to be real.", "There are imaginary modes at 5 of the 6 wavevectors that were calculated. The lowest calculated mode is 72i cm⁻¹ at q = (0, 0, 1/2). It has 53% of its kinetic energy on O and 46% on Bi, and moves the atoms mostly along b. O moves furthest. So the crystal would distort at 0 K, unless zero-point motion prevents it. Heat can make such a structure stable, which harmonic phonons can't show.", "The remaining notes are on the crystal's structure and ground state.", "Without spin–orbit coupling, a wide gap in r²SCAN of an oxide of Bi is typically within about 10% of the measured edge of absorption."]}, "run_times": {"this_property": ["Our DFT code, r²SCAN single point, 27 runs (12 atoms, 128 k-points): 12 to 21 s each on 4 vCPUs (AMD EPYC), summing to 8.5 min.", "Our DFT code, r²SCAN single point, 74 runs (24 atoms, 64 k-points): 7 to 15 s each on 16 vCPUs (AMD EPYC), summing to 14 min.", "Our DFT code, r²SCAN DFPT permittivity and Born charges with their ground state (12 atoms, 75 k-points, further k-points of its own for the field's response): 8 s on 16 vCPUs (AMD EPYC).", "phonopy, phonon spectrum and thermal properties from given force constants (12 atoms): 4 s on 4 vCPUs (AMD EPYC).", "phonopy, phonon density of states from given force constants (12 atoms): 2 s on 4 vCPUs (AMD EPYC).", "Together these used 4.4 vCPU-hours."]}}